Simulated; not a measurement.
{"formula": "Ba2ZrS4", "space_group": "I4/mmm", "property": "point defect", "of": {"defect": "Zr vacancy"}, "method": {"name": "r²SCAN+rVV10 supercell at one k-point, searched from several starting structures in PBEsol, corrected for its size, and set against HSE06's band edges", "program": "VASP 6.6.1, with our DFT code for the band edges and the permittivity, and pydefect 0.10.1 for the correction", "known_error": "This sort of defect wasn't checked systematically, but donors' levels deeper than 0.1 eV were 0.4 eV from measured ones on average, and anion vacancies' 0.6 eV; formation energies were 0.5 eV off for Schottky and Frenkel pairs, nearly all in halides, and a like calculation of neutral oxygen vacancies was 0.8 eV off."}, "notes": ["Charges from +2 to −4 were calculated, in a supercell of 56 atoms whose images lie 9.9 Å apart. There, at one mean-value k-point, away from Γ, VASP relaxed 44 defect structures with PBEsol, and then, with r²SCAN+rVV10, the best at each charge that the defect held. A relaxation stops, often at its first step in the second functional, once it is predicted to gain under 4 meV more in the first or 8 meV in the second, and that gain is counted. One that runs out of steps may have up to 50 meV left. The size correction (after Kumagai and Oba) uses a static permittivity of 17 to 47 by axis.", "At a charge of −2 or above, the vacancy's holes can bond the anions around it in many ways. So further starting structures brought those anions together, or moved one towards the empty site. The most promising new structures, if any, were also relaxed in r²SCAN+rVV10, and count where it finds them clearly lower. A still lower one isn't ruled out."], "caution": "Some of these results are doubtful; see the notes after them.", "values": {"host_band_gap_eV": 1.36, "stable_charges": [2, 0], "transition_levels": [{"charges": "+2/0", "above_valence_band_eV": 1.08, "below_conduction_band_eV": 0.27}], "formation_energy_with_fermi_level_at_valence_band_top_eV": {"+2": -0.13, "0": 2.04, "-1": 3.92, "-2": 4.86, "-3": 6.59, "-4": 7.81}, "formation_energy_with_fermi_level_in_mid_gap_eV": 1.23, "growth_for_these_energies": {"favours_the_defect": "most", "chemical_potentials_from_elements_at_0_K_eV": {"Zr": -5.56}, "in_equilibrium_with": ["solid BaS from the Materials Project", "solid BaS₃ from the Materials Project"]}, "opposite_growth": {"chemical_potentials_from_elements_at_0_K_eV": {"Zr": -1.82}, "in_equilibrium_with": ["solid Ba₃Zr₂S₆ (structure by analogy)"], "adds_to_formation_energy_eV": 3.74}}, "structure": {"cell": {"a": 4.959, "c": 15.761}, "sites": [["Ba", "4e", 0, 0, 0.3582], ["Zr", "2a", 0, 0, 0], ["S", "4c", 0, 0.5, 0], ["S", "4e", 0, 0, 0.1636]], "relaxed_in": "r²SCAN+rVV10", "starting_structure": "a calculated one from the Materials Project"}, "ground_state": {"method": "r²SCAN+rVV10", "program": "our DFT code", "energy_above_hull_meV_per_atom": 0, "magnetic_order": "none"}, "notes_on_the_results": {"notes": ["The perfect crystal gains by a distortion that a defect or a carrier set off in another calculation, so it is probably unstable at 0 K, and these numbers are for the undistorted form.", "Aligned by the mean electrostatic potential, HSE06's valence-band top lies 0.35 eV below r²SCAN+rVV10's, and its conduction-band bottom 0.12 eV above r²SCAN+rVV10's, whose gap is 0.89 eV with the supercell's settings. Unless it is said below, a deep level stays put while those edges move, so its depth changes by that edge's shift.", "The level (+2/0) takes more than one electron at once (negative U), and there the charge +1 lies 0.26 eV higher by a hydrogen-like estimate. No negative state was found to be stable in the gap (though the crossing (0/−2) lies only 0.05 eV inside the conduction band).", "At a charge of 0, one S atom nearby moves 2.0 Å towards the site, and then has 2 S at 2.07 Å. At a charge of +2, one S atom nearby moves 1.6 Å, and then has 2 S at 2.06 Å, while one other S atom moves 1.3 Å towards the site, and 4 atoms have between them formed 3 S–S bonds of 2.06 Å.", "At a charge of −2 it or the atoms near it can rearrange, but the best such structure that was found misses being stable by 0.10 eV where it comes nearest: one S atom nearby moves 1.1 Å, and then has 1 S at 2.10 Å, while one other S atom moves 0.7 Å.", "With the Fermi level less than 0.06 eV above the valence-band top its energy is below zero, so it would form until it had pushed the Fermi level back.", "The size correction reaches 1.7 eV, so the energy at a charge of −4 is less sure. Only the nearest neighbours are listed, so longer bonds may be left out.", "The remaining notes are on the crystal's structure and ground state.", "At its size, the gap in r²SCAN+rVV10 is typically 20 to 40% too narrow, by our tests, and can be under half the real one."]}, "run_times": {"this_property": ["Our DFT code, r²SCAN single point, 2 runs (7 atoms): 6 s (75 k-points) and 11 s (243 k-points) on 4 vCPUs (AMD EPYC).", "Our DFT code, r²SCAN single point with band energies, 3 runs (7 atoms, 147 k-points): from 7 s (bands at 4 k-points) to 12 s (bands at 66 k-points) on 4 vCPUs (AMD EPYC), summing to 28 s.", "Our DFT code, HSE06 single point with band energies (7 atoms, 72 k-points, bands at 1 k-point): 32 s on 16 vCPUs (AMD EPYC).", "Our DFT code, r²SCAN DFPT Γ-point phonons, permittivity and Born charges with their ground state (7 atoms, 147 k-points, 1,176-point k-mesh for the density and further k-points of its own for the field's response): 52 s on 16 vCPUs (AMD EPYC).", "Our DFT code, r²SCAN DFPT Γ-point phonons with their ground state (7 atoms, 512 k-points): 44 s on 16 vCPUs (AMD EPYC).", "pydefect, finite-size charge corrections, 43 runs: 2 to 4 s each on 4 vCPUs, summing to 1.8 min.", "Its runs, timed or not, include those on the perfect crystal, and any on an element, but not those behind its hull of competing phases."]}}